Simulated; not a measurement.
{"formula": "Sn(SeO3)2", "space_group": "Pa-3", "property": "refractive index and optical absorption", "method": {"name": "r²SCAN by independent particles, moved to HSE06's gap, without excitons, local fields, phonons or spin–orbit coupling", "program": "dft", "known_error": "In our tests on 54 crystals with direct gaps over 1.2 eV, it missed the refractive index measured below the gap by 3% on average, while Abbe numbers were about a quarter too high, and absorption near the edge was often only half the measured."}, "notes": ["The remaining notes are on the crystal's structure and ground state.", "The gap in r²SCAN is typically 20 to 30% too narrow, by our tests."], "structure": {"cell": {"a": 8.226}, "sites": [["Sn", "4a", 0, 0, 0], ["Se", "8c", 0.3332, 0.3332, 0.3332], ["O", "24d", 0.0332, 0.7446, 0.465]], "relaxed_in": "r²SCAN", "starting_structure": "a calculated one from the Materials Project"}, "values": {"refractive_index_at_long_wavelengths": 1.81, "electronic_permittivity": 3.28, "refractive_index_at_589_nm": 1.84, "abbe_number": 37, "onset_of_direct_absorption_at_1_per_μm_eV": 4.88, "onset_above_band_gap_eV": 0.19, "onset_of_direct_absorption_at_10_per_μm_eV": 6.09, "direct_absorption_at_589_nm_per_μm": 0, "efficiency_of_an_ideal_solar_cell_0.5_μm_thick_by_direct_absorption_percent": 0.0}, "ground_state": {"method": "r²SCAN", "program": "dft", "energy_above_hull_meV_per_atom": 0, "magnetic_order": "none"}, "notes_on_the_results": {"notes": ["Every transition is moved up by 0.96 eV, which makes the least direct gap 4.79 eV, as in HSE06. The band gap in HSE06 is 4.69 eV, and without phonons nothing is absorbed between the two.", "The transition across r²SCAN's least direct gap, at Γ, is allowed: its Kane energy 2|p|²/m is 1.21 eV, as a mean over polarisations. That is summed over the 7 transitions within about 0.03 eV of the lowest.", "Up to 12 eV, the mean ε₂, smoothed, has peaks of 3.4 at 6.7 eV and 5.7 at 7.7 eV.", "The onsets share the error of HSE06's gap. In our tests on crystals other than halides to which it gave 4 to 6 eV, HSE06 missed 14 measured band gaps by 0.4 eV on average, nearly always too narrow, and 28 edges of absorption by as much, either way."]}, "run_times": {"this_property": ["HSE06 single point with band energies (36 atoms, 3×3×3 k-mesh, bands at 3 k-points): 45 s on 32 vCPUs (AMD EPYC).", "r²SCAN single point with independent-particle optics, 2 runs (36 atoms, 32 k-points): 35 s (1 k-point for the optics, 65 empty bands) and 12 min (115 empty bands) on 4 vCPUs (AMD EPYC).", "Together these used 74 vCPU-minutes."]}}